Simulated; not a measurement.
{"series": "N as an interstitial at the grain boundaries of NiAl (CsCl type)", "what_changes": "the boundary", "about": "These values are gathered from the members' own records, and the series may have further members that aren't given here. A pair of members is compared in the methods that have both. The methods disagree on it if two put it in opposite orders, each by more than any stated margin, and it's otherwise too close to tell if one is within that margin. Signs are counted likewise. A percentage is null where the mean size is within the margin. Agreement between methods doesn't show that they're right.", "quantities": [{"quantity": "segregation energy, in eV: the guest's lowest form at the boundary less its lowest in the bulk, so negative where it's bound", "methods_and_checks": ["r²SCAN relaxations, from a learned potential's search, with the other methods as single points on those structures, scaled to their own lattices. They're at 0 K, with one guest in a small periodic cell. A guest is kept to its named sort of site, in the bulk too, though it may prefer another. In our tests on 6 cases in conducting compounds, twice the area moved the lowest segregation energy by 0.03 eV on average (3% of the mean size, and at most 0.05 eV), and the change in the work of separation by 0.02 eV on average (2% of the mean size, and at most 0.03 eV). Harder searches on other potentials found a form over 0.05 eV lower, in the bulk or at the boundary, in 1 of 20 random cases, and on the faces in 1 of 20. The wider cells were of NiAl, RuAl and TiN, the searches were in those, ZrN and TaN, and neither had a silicide or an antisite. An added guest in a conducting compound has many forms. Too few measurements could be compared to pass or fail our segregation energies in conducting compounds. Against the only one, a loosely measured free energy in NiAl, r²SCAN bound the guest too strongly, by 438% of the measured size."], "members": [{"member": "Σ3 (112)[1-10] symmetric tilt boundary", "r²SCAN": -0.69, "PBEsol": -0.65, "RPBE": -0.62}, {"member": "Σ3 (111)[1-10] symmetric tilt boundary", "r²SCAN": -1.22, "PBEsol": -1.16, "RPBE": -1.08}, {"member": "Σ7 (321)[-111] symmetric tilt boundary", "r²SCAN": -1.15, "PBEsol": -1.09, "RPBE": -1.02}, {"member": "Σ5 (210)[001] symmetric tilt boundary", "r²SCAN": -1.76, "PBEsol": -1.58, "RPBE": -1.63}, {"member": "Σ9 (221)[1-10] symmetric tilt boundary", "r²SCAN": -1.35, "PBEsol": -1.28, "RPBE": -1.21}, {"member": "Σ5 (310)[001] symmetric tilt boundary", "r²SCAN": -1.37, "PBEsol": -1.24, "RPBE": -1.25}], "agreement": {"margin": 0.05, "all methods": {"on_each_member's_sign": {"agree": 6, "disagree": 0}, "on_each_pair's_order": {"agree": 14, "disagree": 0, "too_close_to_tell": 1}}, "PBEsol against r²SCAN": {"on_each_member's_sign": {"agree": 6, "disagree": 0}, "on_each_pair's_order": {"agree": 14, "disagree": 0, "too_close_to_tell": 1}, "mean_difference": 0.09, "mean_absolute_difference_as_percent_of_the_mean_size": 7.2, "mean_absolute_difference_in_changes_between_members_as_percent_of_their_mean_size": 15.0}, "RPBE against r²SCAN": {"on_each_member's_sign": {"agree": 6, "disagree": 0}, "on_each_pair's_order": {"agree": 14, "disagree": 0, "too_close_to_tell": 1}, "mean_difference": 0.122, "mean_absolute_difference_as_percent_of_the_mean_size": 9.7, "mean_absolute_difference_in_changes_between_members_as_percent_of_their_mean_size": 6.7}}}, {"quantity": "change in the ideal work of separation, in eV for each guest, when the boundary is parted into two free faces, with the guest in its lowest form on or just under either face", "methods_and_checks": ["r²SCAN relaxations, from a learned potential's search, with the other methods as single points on those structures, scaled to their own lattices. They're at 0 K, with one guest in a small periodic cell. A guest is kept to its named sort of site, in the bulk too, though it may prefer another. In our tests on 6 cases in conducting compounds, twice the area moved the lowest segregation energy by 0.03 eV on average (3% of the mean size, and at most 0.05 eV), and the change in the work of separation by 0.02 eV on average (2% of the mean size, and at most 0.03 eV). Harder searches on other potentials found a form over 0.05 eV lower, in the bulk or at the boundary, in 1 of 20 random cases, and on the faces in 1 of 20. The wider cells were of NiAl, RuAl and TiN, the searches were in those, ZrN and TaN, and neither had a silicide or an antisite. An added guest in a conducting compound has many forms. Too few measurements could be compared to pass or fail our changes to cohesion in conducting compounds. r²SCAN had the right sign for 0 of 2 guests that mechanical tests find to strengthen NiAl's boundaries, or for 2 of 2 with the guest left where the cut finds it. No other compound was checked."], "members": [{"member": "Σ3 (112)[1-10] symmetric tilt boundary", "r²SCAN": -1.11, "PBEsol": -1.02, "RPBE": -1.12}, {"member": "Σ3 (111)[1-10] symmetric tilt boundary", "note": "So its faces are metastable, and the value of a guest that disturbs them is unsure by up to about 0.7 eV.", "r²SCAN": -0.63, "PBEsol": -0.57, "RPBE": -0.7}, {"member": "Σ7 (321)[-111] symmetric tilt boundary", "r²SCAN": -0.61, "PBEsol": -0.56, "RPBE": -0.69}, {"member": "Σ5 (210)[001] symmetric tilt boundary", "note": "In r²SCAN, on the faces, the cell without the guest is magnetic, which may be an artefact.", "r²SCAN": -0.58, "PBEsol": -0.64, "RPBE": -0.54}, {"member": "Σ9 (221)[1-10] symmetric tilt boundary", "note": "In a form that counts on the faces, the pushed Ni atom lies 4.4 Å from the guest. So they're nearly two separate defects, which may gain more by parting further than was allowed. In r²SCAN, on the faces, the final single point has forces of up to 0.29 eV/Å, so the form may lie somewhat lower. ", "r²SCAN": -1.05, "PBEsol": -0.91, "RPBE": -0.94}, {"member": "Σ5 (310)[001] symmetric tilt boundary", "note": "In r²SCAN, on the faces, the cell without the guest is magnetic, which may be an artefact.", "r²SCAN": -1.13, "PBEsol": -1.14, "RPBE": -1.03}], "agreement": {"margin": 0.05, "all methods": {"on_each_member's_sign": {"agree": 6, "disagree": 0}, "on_each_pair's_order": {"agree": 11, "disagree": 3, "too_close_to_tell": 1}}, "PBEsol against r²SCAN": {"on_each_member's_sign": {"agree": 6, "disagree": 0}, "on_each_pair's_order": {"agree": 11, "disagree": 0, "too_close_to_tell": 4}, "mean_difference": 0.045, "mean_absolute_difference_as_percent_of_the_mean_size": 8.0, "mean_absolute_difference_in_changes_between_members_as_percent_of_their_mean_size": 28.1}, "RPBE against r²SCAN": {"on_each_member's_sign": {"agree": 6, "disagree": 0}, "on_each_pair's_order": {"agree": 11, "disagree": 0, "too_close_to_tell": 4}, "mean_difference": 0.015, "mean_absolute_difference_as_percent_of_the_mean_size": 8.0, "mean_absolute_difference_in_changes_between_members_as_percent_of_their_mean_size": 32.3}}}]}